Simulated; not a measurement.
{"formula": "Ag2Zn2Al3", "space_group": "C2/m", "property": "Bader charges", "method": {"name": "r²SCAN, with Bader's analysis of the density", "program": "our DFT code", "known_error": "In our tests on over 100 crystals, our DFT code's and VASP's mean charges of an element differed by 0.01 e in the median, and by about 0.3 e at most, in perchlorates, where our DFT code's match a calculation with all the electrons."}, "notes": ["Sites are numbered by element in the order of the structure's list, and are given only where an element's atoms differ by 0.05 e or more.", "A Bader charge is not an oxidation state: in a salt it's usually smaller, and in an alloy it also counts how the atoms share the space.", "Our own script averages the atoms' charges, and gives any maximum of the density on a bond between two like atoms of a non-metal or metalloid to those atoms.", "Electrons between the atoms, as in an electride, count as an atom's unless the density has a maximum there."], "structure": {"cell": {"a": 13.517, "b": 2.961, "c": 6.386, "beta": 116.83}, "sites": [["Ag", "4i", 0.1457, 0, 0.4724], ["Zn", "4i", 0.4403, 0, 0.2693], ["Al", "2a", 0, 0, 0], ["Al", "4i", 0.2175, 0, 0.1353]], "relaxed_in": "r²SCAN", "starting_structure": "a calculated one from the Alexandria database"}, "values": {"mean_charges_e": {"Ag": -0.52, "Zn": -0.21, "Al": 0.49}, "charges_of_unlike_sites_e": {"Al1": 0.6, "Al2": 0.43}, "mean_basin_volumes_Å3": {"Ag": 19.8, "Zn": 15.9, "Al": 14.2}}, "ground_state": {"method": "r²SCAN", "program": "our DFT code", "energy_above_hull_meV_per_atom": 64, "magnetic_order": "none"}, "run_times": {"this_property": ["Our DFT code, r²SCAN single point with Bader charges (7 atoms, 864 k-points): 11 s on 16 vCPUs (AMD EPYC)."]}}